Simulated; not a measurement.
{"formula": "ZrNbO4", "space_group": "Cmmm", "property": "magnetic ground state among collinear orders", "method": {"name": "r²SCAN", "program": "dft", "known_error": "On insulators without a U in our tests, it told rightly whether a magnet has a net moment or is an antiferromagnet in 124 of 135, missed measured ordered moments by 0.4 μB on average, and gave an order to 9 of 22 that really have none. Its competing phases and elements may have used any of our builds. Put on one zero, their energies agreed within 0.13 meV per atom in nine of ten, but about one magnetic run in fifty ended in another state."}, "notes": ["The moments are spins alone, and a site's is that within a sphere whose radius is about 0.4 of its atom's shortest bond. That holds only a third to three quarters of a 4d or 5d ion's spin."], "caution": "Some of these results are doubtful; see the notes after them.", "structure": {"cell": {"a": 6.793, "b": 6.861, "c": 3.2}, "sites": [["Zr", "2a", 0, 0, 0], ["Nb", "2c", 0.5, 0, 0.5], ["O", "4h", 0.1993, 0, 0.5], ["O", "4i", 0, 0.3077, 0]], "relaxed_in": "r²SCAN", "starting_structure": "a calculated one from the Alexandria database"}, "values": {"magnetic_order": "antiferromagnetic", "kind_of_order_is_decided_in_this_method": true, "net_moment_μB_per_formula_unit": 0.0, "site_moments_μB": {"Nb": [0.45, -0.45]}, "list_of_orders": [{"order": "the ground state's order (spins opposed in none of the Nb–Nb pairs at 3.18 Å, half at 4.85 Å and none at 6.35 Å)", "energy_meV_per_magnetic_atom": -9.0}, {"order": "spins opposed in half of the Nb–Nb pairs at 3.18 Å, half at 4.85 Å and all at 6.35 Å", "energy_meV_per_magnetic_atom": -1.1}, {"order": "parallel spins", "energy_meV_per_magnetic_atom": 0}, {"order": "spins opposed in half of the Nb–Nb pairs at 3.18 Å, half at 4.85 Å and half at 6.35 Å", "energy_meV_per_magnetic_atom": 13.9}, {"order": "spins opposed in all of the Nb–Nb pairs at 3.18 Å, all at 4.85 Å and none at 6.35 Å", "energy_meV_per_magnetic_atom": 52}]}, "ground_state": {"method": "r²SCAN", "program": "dft", "energy_above_hull_meV_per_atom": 105}, "notes_on_the_results": {"notes": ["By their coarse meshes of k-points, the list's energies can be several meV off.", "Another structure of this formula, one from the Materials Project in space group C2/c, lies 26 meV per atom below the crystal.", "Spins are parallel out to 3.20 Å, and opposed in half of the Nb–Nb pairs at 4.83 Å and in half at 5.79 Å. The spins form alternating (110) layers, 4.8 Å apart.", "This is the lowest state found from 13 collinear starts. The list's distances and energies, per Nb, are from rougher runs with fewer k-points, on the structure to which parallel spins first relaxed. With the two compared states relaxed and with the full k-points, this state lies 9.3 meV per Nb below parallel spins. The list leaves out further states, from +14.2 up.", "Parallel spins gain 11.3 meV per Nb by a distortion that changes the crystal's symmetry, to which an opposed order led, and the comparison allows for that.", "In its magnetic order, a distortion strains the crystal by up to 0.8% and shifts atoms by up to 0.05 Å, which is averaged out in the structure that is given.", "Without a U, the gap in r²SCAN of a compound with moments on an open d shell can be several times too narrow."]}}